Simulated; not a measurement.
{"formula": "Li6Ho(BO3)3", "space_group": "P2_1/c", "property": "point defect", "of": {"defect": "Ho on Li's site", "site": ["Li", "4e", 0.4291, 0.0037, 0.3236]}, "method": {"name": "r²SCAN supercell at one k-point, searched from several starting structures in PBEsol, relaxed in VASP, given its energies by single points in our DFT code, corrected for its size, and set against HSE06's band edges, with the 4f electrons of Ho held in the core, as many as Ho³⁺ has", "program": "VASP 6.6.1 for the supercells' structures, with our DFT code for their energies, our DFT code for the band edges and the permittivity, and pydefect 0.10.1 for the correction", "known_error": "This sort of defect wasn't checked systematically, but donors' levels deeper than 0.1 eV were 0.4 eV from measured ones on average, and anion vacancies' 0.6 eV; any level at which the 4f shell of Ho gains or loses an electron is missing, and so is any charge that needs one; formation energies were 0.5 eV off for Schottky and Frenkel pairs, nearly all in halides, and a like calculation of neutral oxygen vacancies was 0.8 eV off. All those tests but the oxygen vacancies' had VASP's energies for the supercells, and not our DFT code's. The cells weren't relaxed again in our DFT code, which would usually change the energies only slightly. A capture's relaxation and emission peak are more sensitive to that."}, "notes": ["Aligned by the mean electrostatic potential, HSE06's valence-band top lies 0.84 eV below r²SCAN's, and its conduction-band bottom 0.33 eV above r²SCAN's, whose gap is 5.42 eV with the supercell's settings. The 4f electrons of Ho are held in the core, so any band edge, level or trapping that they would bring is left out. Unless it is said below, a deep level stays put while those edges move, so its depth changes by that edge's shift.", "The remaining notes are on the crystal's structure and ground state.", "Ho is calculated as trivalent, with its 4f electrons held in the core, so their moment and levels are left out. Its PAW file is pslibrary's, regenerated with an added f projector that was set by agreement with VASP.", "The gap in r²SCAN is usually too narrow, but the 4f levels that are left out, above all Pr's and Tb's, can really lie inside a wide gap, and make the real one narrower still."], "values": {"host_band_gap_eV": 6.59, "stable_charges": [2, 1, 0, -2], "further_charges_may_be_stable": true, "transition_levels": [{"charges": "+2/+1", "above_valence_band_eV": 5.06, "below_conduction_band_eV": 1.53}, {"charges": "+1/0", "above_valence_band_eV": 5.11, "below_conduction_band_eV": 1.48}, {"charges": "0/-2", "above_valence_band_eV": 5.93, "below_conduction_band_eV": 0.66}], "formation_energy_with_fermi_level_at_valence_band_top_eV": {"+2": -5.53, "+1": -0.47, "0": 4.64, "-1": 10.63, "-2": 16.5}, "formation_energy_with_fermi_level_in_mid_gap_eV": 1.06, "growth_for_these_energies": {"favours_the_defect": "most", "chemical_potentials_from_elements_at_0_K_eV": {"Ho": -2.8, "Li": -0.89}, "in_equilibrium_with": ["solid HoBO₃ from the Materials Project", "solid Li₃BO₃ from the Materials Project", "solid HoB₄ from the Materials Project", "solid Ho₂O₃ from the Materials Project"]}, "opposite_growth": {"chemical_potentials_from_elements_at_0_K_eV": {"Ho": -8.51, "Li": -2.8}, "in_equilibrium_with": ["O₂ gas at 1000 K and 1 bar", "solid HoBO₃ from the Materials Project", "solid LiBO₂ from the Materials Project"], "adds_to_formation_energy_eV": 3.81}, "unpaired_electrons_outside_4f_shells": {"+2": 0, "+1": 1, "0": 0, "-2": 0}, "capture_of_a_carrier": {"charge_before": 1, "captures": "hole", "zero_phonon_line_eV": 5.06, "relaxation_energy_eV": null, "mean_phonon_energy_meV": null, "huang_rhys_factor": null, "classical_barrier_to_nonradiative_capture_eV": null, "emission_peak_if_radiative_eV": null, "emission_width_at_300_K_eV": null}}, "structure": {"cell": {"a": 7.144, "b": 16.285, "c": 6.611, "beta": 105.28}, "sites": [["Li", "4e", 0.0459, 0.03, 0.1705], ["Li", "4e", 0.0609, 0.7049, 0.0457], ["Li", "4e", 0.1936, 0.5347, 0.0557], ["Li", "4e", 0.2154, 0.2058, 0.8657], ["Li", "4e", 0.3643, 0.0531, 0.9166], ["Li", "4e", 0.4291, 0.0037, 0.3236], ["Ho", "4e", 0.4194, 0.6903, 0.8475], ["B", "4e", 0.0599, 0.6155, 0.6892], ["B", "4e", 0.2147, 0.1213, 0.5001], ["B", "4e", 0.4145, 0.6354, 0.3381], ["O", "4e", 0.0363, 0.0884, 0.4141], ["O", "4e", 0.0782, 0.6987, 0.7292], ["O", "4e", 0.1076, 0.0788, 0.9241], ["O", "4e", 0.2237, 0.5685, 0.7711], ["O", "4e", 0.2409, 0.2032, 0.5581], ["O", "4e", 0.3526, 0.6854, 0.1648], ["O", "4e", 0.3818, 0.0744, 0.5401], ["O", "4e", 0.4104, 0.5525, 0.3238], ["O", "4e", 0.491, 0.674, 0.5289]], "relaxed_in": "r²SCAN", "starting_structure": "a measured one from the Crystallography Open Database"}, "ground_state": {"method": "r²SCAN", "program": "our DFT code", "energy_above_hull_meV_per_atom": 2, "magnetic_order_without_4f_moments": "none"}, "notes_on_the_results": {"notes": ["Charges from +2 to −2 were calculated, in a supercell of 228 atoms whose images lie 10.9 Å apart. There, at one mean-value k-point, away from Γ, VASP relaxed 22 defect structures with PBEsol, and then, with r²SCAN, the best at each charge that the defect held. A relaxation stops, often at its first step in the second functional, once it is predicted to gain under 4 meV more in the first or 8 meV in the second, and that gain is counted. One that runs out of steps may have up to 50 meV left. The size correction (after Kumagai and Oba) uses a static permittivity of 6.9 to 9.0 by axis. Of three sites it is on the one that is lowest at a charge of +2, by 0.28 and 0.50 eV in PBEsol. Its other charges were started only there, and on another site its levels may differ. Of the six sites that Li has, only three were calculated.", "The formation energies and levels are from single points in our DFT code with r²SCAN, at the same k-point, on the structures that VASP relaxed: the perfect cell's and the defect's at charges of +2, +1, 0, −1 and −2. The elements' energies are our DFT code's too, as the chemical potentials are. The structures, the spins, the orbitals that decide which states count and the relaxation that follows a capture are VASP's. So are r²SCAN's own gap and band edges above, and the energy by which the perfect crystal traps a carrier, which therefore compares only roughly with the energies here. Our DFT code holds the 4f electrons of Ho in the core too, with an f projector that was set by agreement with VASP.", "The level (0/−2) takes more than one electron at once, but there the charge −1 lies 0.06 eV higher, so near that a negative U isn't shown.", "At a charge of +2, it has 7 O at 2.10 to 2.47 Å, where Li had 4 O at 1.84 to 1.93 Å, and lies 1.0 Å off the site, and one Li atom has moved 1.3 Å away from the defect's site. At a charge of +1, with one unpaired electron and 49% of the atoms' spin on one Ho, it has 4 O at 2.12 to 2.26 Å and 1 B at 2.52 Å, where Li had 4 O at 1.84 to 1.93 Å (of which 1 O is now 2.67 Å away), and lies 1.0 Å off the site, and one Li atom has moved 1.3 Å away from the defect's site. At a charge of 0, it has 5 O at 2.13 to 2.49 Å and 2 B at 2.52 to 2.60 Å, where Li had 4 O at 1.84 to 1.93 Å (of which 1 O is now 3.02 Å away), and lies 1.2 Å off the site, and one Li atom has moved 1.4 Å away from the defect's site. At a charge of −2, it has 6 O at 2.22 to 2.61 Å, 1 B at 2.49 Å and 1 Li at 2.71 Å, where Li had 4 O at 1.84 to 1.93 Å and 1 Li at 2.61 Å, and lies 1.0 Å off the site, and one Li atom has moved 1.4 Å off its site.", "These energies put the crystal 2 meV per atom above its competing phases of other formulas, which is within the functional's error, so it is taken as level with them, which narrows the chemical potentials' range or fixes them.", "At a charge of +1 the defect can capture a hole from the valence-band top, which frees 5.06 eV. The energy that the atoms then give to phonons is too sensitive to the small forces that were left on the initial structure, so it isn't given, and nor is what follows from it. Any error in HSE06's gap passes into these energies. Transitions within Ho's own d or f shells weren't calculated. The hole is taken from its band's edge, though by this method it first traps itself in this crystal, by 0.93 eV, which would lower the zero-phonon line by as much.", "O₂ is taken as no richer than at 1000 K and 1 bar, and all else is at 0 K. With the Fermi level less than 2.77 eV above the valence-band top its energy is below zero, so it would form until it had pushed the Fermi level back. The supercell's shape and volume were held, and the strain around this Ho reaches its images, so the formation energies may be too high or too low.", "By this method, the last electron at a charge of −2 is bound hardly more deeply, if at all, than one that traps itself in the perfect crystal, which gains 0.85 eV with its self-interaction avoided. So it may belong or pass to the host, and that charge may not be stable. The charge +1 is stable by only 0.03 eV, which is within this method's error, so it may not be stable at all. Only the nearest neighbours are listed, so longer bonds may be left out. HSE06 often makes so wide a gap too narrow, by a few tenths of an eV or, in the widest, by over 2 eV, so levels may lie further from one edge or both than is given, and one just inside the true gap may be missed. The edges' error also passes into the formation energies of charged states, and of those with a shallow or localised carrier."]}, "run_times": {"this_property": ["Our DFT code, r²SCAN single point (76 atoms, 16 k-points): 13 s on 16 vCPUs (AMD EPYC).", "Our DFT code, HSE06 single point (76 atoms, 10 k-points): 3.0 min on 32 vCPUs (AMD EPYC).", "Our DFT code, r²SCAN single point with band energies (76 atoms, 24 k-points, bands at 4 k-points): 19 s on 16 vCPUs (AMD EPYC).", "Our DFT code, r²SCAN DFPT Γ-point phonons, permittivity and Born charges with their ground state (76 atoms, 16 k-points): 1.8 h on 16 vCPUs (AMD EPYC).", "pydefect, finite-size charge corrections, 25 runs: 3 to 6 s each on 4 vCPUs, summing to 1.7 min.", "Our DFT code, r²SCAN single point, 6 runs (228 atoms, 1 k-point): from 29 s (charged cell) to 2.3 min (spin-polarised, charged cell) on 16 vCPUs (Intel Xeon), summing to 6.7 min.", "Its runs, timed or not, include those on the perfect crystal, and any on an element, but not those behind its hull of competing phases."]}}